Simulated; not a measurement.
{"formula": "Bi3SbSe6", "space_group": "P2_1/m", "property": "electric field gradients and quadrupole couplings", "method": {"name": "r²SCAN+rVV10", "program": "dft", "known_error": "In our tests on 74 crystals, 83 quadrupole couplings of various elements lay typically 10% from the measured ones, and within 25% four times in five, though small ones can be far off."}, "notes": ["The gradients are for atoms at rest. Vzz is the tensor's principal value of largest size. A coupling is the size of eQVzz/h, for the isotope's tabulated quadrupole moment Q (Stone, IAEA, INDC(NDS)-0833, 2021, and for Bi arXiv:2503.19488). A site's number counts its element's sites in the structure's order. The gradients are calculated with harder PAW data than usual, which can change the gradients at elements other than Bi by about a tenth.", "Spin–orbit coupling is left out, which can move the gradients at and beside Bi and Sb. In our tests it moved some heavy elements' by next to nothing, and Bi's in Bi₂Se₃ by over half.", "The remaining notes are on the crystal's structure and ground state.", "The ground state's band edges weren't searched for again with spin–orbit coupling, so its gap with that may be too wide. The ground state's two gaps alone don't show whether spin–orbit coupling has inverted the bands.", "Without spin–orbit coupling, the gap in r²SCAN+rVV10 of a compound of Pb, Bi or Po can be far wider than the real one, as it is in PbTe and Bi₂Te₃.", "With spin–orbit coupling a gap in r²SCAN+rVV10 is usually too narrow, unless the bands are inverted, so it needn't be nearer the real one than the gap without."], "caution": "Some of these results are doubtful; see the notes after them.", "structure": {"cell": {"a": 12.197, "b": 4.093, "c": 12.313, "beta": 107.94}, "sites": [["Bi", "2e", 0.0451, 0.25, 0.3364], ["Bi", "2e", 0.4246, 0.25, 0.8526], ["Bi", "2e", 0.6528, 0.25, 0.5692], ["Sb", "2e", 0.8157, 0.25, 0.0231], ["Se", "2e", 0.0349, 0.25, 0.8861], ["Se", "2e", 0.2344, 0.25, 0.2616], ["Se", "2e", 0.3906, 0.25, 0.0688], ["Se", "2e", 0.431, 0.25, 0.608], ["Se", "2e", 0.752, 0.25, 0.2088], ["Se", "2e", 0.8702, 0.25, 0.5069]], "relaxed_in": "r²SCAN+rVV10", "starting_structure": "a calculated one from the Alexandria database"}, "values": {"sites": {"Bi1": {"Vzz_1e21_V_per_m2": -22.8, "asymmetry": 0.17, "Vzz_axis": "at 32° to its shortest bond (to Se)", "isotope": "209Bi", "quadrupole_coupling_size_MHz": 233, "highest_NQR_line_MHz": 38.7}, "Bi2": {"Vzz_1e21_V_per_m2": -7.66, "asymmetry": 0.57, "Vzz_axis": "towards a neighbouring Se", "isotope": "209Bi", "quadrupole_coupling_size_MHz": 78.2, "highest_NQR_line_MHz": 12.7}, "Bi3": {"Vzz_1e21_V_per_m2": 5.23, "asymmetry": 0.59, "Vzz_axis": "at 41° to its shortest bond (to Se)", "isotope": "209Bi", "quadrupole_coupling_size_MHz": 53.4, "highest_NQR_line_MHz": 8.64}, "Sb": {"Vzz_1e21_V_per_m2": -16.7, "asymmetry": 0.14, "isotope": "121Sb", "quadrupole_coupling_size_MHz": 220, "highest_NQR_line_MHz": 65.6}, "Se1": {"Vzz_1e21_V_per_m2": -28.3, "asymmetry": 0.32}, "Se2": {"Vzz_1e21_V_per_m2": 13.8, "asymmetry": 0.35}, "Se3": {"Vzz_1e21_V_per_m2": -4.9, "asymmetry": 0.99}, "Se4": {"Vzz_1e21_V_per_m2": 8.13, "asymmetry": 0.72}, "Se5": {"Vzz_1e21_V_per_m2": 16.7, "asymmetry": 0.11}, "Se6": {"Vzz_1e21_V_per_m2": -13.8, "asymmetry": 0.4}}}, "ground_state": {"method": "r²SCAN+rVV10", "program": "dft", "energy_above_hull_meV_per_atom": 24, "magnetic_order": "none"}, "notes_on_the_results": {"notes": ["By Löwdin's projections, Bi1's p orbital along the axis of Vzz holds 0.85 electrons, and the two across it 0.77 each on average; Bi2's p orbital along the axis of Vzz holds 0.78 electrons, and the two across it 0.77 each on average; Bi3's p orbital along the axis of Vzz holds 0.74 electrons, and the two across it 0.77 each on average. These counts move charge from anions to cations, so they compare only between sites with like neighbours, and to about 0.03 electron. In our tests an imbalance of under 0.2 electron followed the gradient poorly.", "Where the asymmetry is near 1, Vzz's sign and axis say little."]}, "run_times": {"this_property": ["r²SCAN+rVV10 single point with electric field gradients (20 atoms, 81 k-points, 800 eV cutoff): 67 s on 16 vCPUs (AMD EPYC).", "r²SCAN+rVV10 single point (20 atoms, 81 k-points): 31 s on 16 vCPUs (AMD EPYC).", "Together these used 26 vCPU-minutes."]}}